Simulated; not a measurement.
{"formula": "ScInS3", "space_group": "Cmc2_1", "property": "point defect", "of": {"defect": "N on S's site", "site": ["S", "4a", 0, 0.3924, 0.682]}, "method": {"name": "HSE06 supercell at one k-point, with the atoms held where r²SCAN+rVV10 left them after a search in PBEsol, and corrected for its size", "program": "VASP 6.6.1, with our DFT code for the band gap and the permittivities, and pydefect 0.10.1 for the correction", "known_error": "Only two deep acceptors' levels were checked, which were 0.06 and 0.13 eV deeper than measured; it binds localised holes less deeply than our study in r²SCAN, by up to 2 eV in the widest gaps."}, "notes": ["Only the nearest neighbours are listed, so longer bonds may be left out.", "The remaining notes are on the crystal's structure and ground state.", "The gap in r²SCAN+rVV10 is typically 20 to 30% too narrow, by our tests."], "caution": "Some of these results are doubtful; see the notes after them.", "values": {"host_band_gap_eV": 2.67, "stable_charges": [0, -1], "further_charges_may_be_stable": true, "transition_levels": [{"charges": "0/-1", "above_valence_band_eV": 0.41, "below_conduction_band_eV": 2.26}]}, "structure": {"cell": {"a": 3.87, "b": 19.009, "c": 6.332}, "sites": [["Sc", "4a", 0, 0.1698, 0], ["In", "4a", 0, 0.3897, 0.0615], ["S", "4a", 0, 0.0602, 0.7466], ["S", "4a", 0, 0.2738, 0.2669], ["S", "4a", 0, 0.3924, 0.682]], "relaxed_in": "r²SCAN+rVV10", "starting_structure": "a calculated one from the Alexandria database"}, "ground_state": {"method": "r²SCAN+rVV10", "program": "our DFT code", "energy_above_hull_meV_per_atom": 52, "magnetic_order": "none"}, "notes_on_the_results": {"notes": ["Charges from +1 to −1 were calculated, in a supercell of 50 atoms whose images lie 10.0 Å apart. There, at one mean-value k-point, away from Γ, VASP relaxed twelve defect structures with PBEsol, and then, with r²SCAN+rVV10, the best at each charge that the defect held. A relaxation stops, often at its first step in the second functional, once it is predicted to gain under 4 meV more in the first or 8 meV in the second, and that gain is counted. One that runs out of steps may have up to 50 meV left. The size correction (after Kumagai and Oba) uses a static permittivity of 7.9 to 15.0 by axis. Of three sites it is on the one that is lowest at a charge of −1, by 0.12 and 0.61 eV in PBEsol. Its other charges were started only there, and on another site its levels may differ.", "VASP then ran HSE06 on three of the defect's structures and on the perfect cell, with the atoms held. Those are the states that were stable in r²SCAN or might become so, and the hybrid hasn't tested any other charge. The valence-band top is the perfect cell's highest level, moved by r²SCAN's step from its k-point to the true top, and the gap of 2.7 eV is HSE06's by our DFT code.", "As the Fermi level rises through the gap, the defect's charge goes from 0 to −1. (0/−1) lies 0.41 eV above the valence-band top and 2.26 eV below the conduction-band bottom. No positive state was found to be stable in the gap (but no starting structure put a second hole into the first one's distortion).", "Counting from the valence-band top, the study from r²SCAN+rVV10's energies, in the same gap, has (0/−1) at 0.31 eV. That study's energy at a charge of 0 isn't plain r²SCAN's, whose self-interaction tends to spread a carrier. The trapped hole's energy is taken from its orbital, as calculated in the same structure without that carrier.", "At a charge of −1, it has 2 Sc at 2.00 Å and 1 In at 2.08 Å, where S had 1 In at 2.40 Å and 2 Sc at 2.54 Å, and lies 0.5 Å off the site. At a charge of 0, with one unpaired electron and 83% of the atoms' spin on one N, it has 1 In at 2.12 Å and 2 Sc at 2.14 Å, where S had 1 In at 2.40 Å and 2 Sc at 2.54 Å, and lies 0.6 Å off the site.", "With self-interaction taken out, the study in r²SCAN traps a hole 0.31 eV from the valence-band top, at a charge of 0. Methods can differ by half an eV or more on such a carrier, even on one structure.", "HSE06 often makes so wide a gap too narrow, by a few tenths of an eV or, in the widest, by over 2 eV, so levels may lie further from one edge or both than is given, and one just inside the true gap may be missed."]}, "run_times": {"this_property": ["Our DFT code, r²SCAN single point, 2 runs (10 atoms): 6 s (36 k-points) and 12 s (200 k-points) on 4 vCPUs (AMD EPYC).", "Our DFT code, r²SCAN single point with band energies, 2 runs (10 atoms, 36 k-points): 6 s (bands at 14 k-points) and 23 s (bands at 62 k-points) on 4 vCPUs (AMD EPYC).", "Our DFT code, HSE06 single point with band energies (10 atoms, 36 k-points, bands at 1 k-point): 43 s on 16 vCPUs (AMD EPYC).", "Our DFT code, r²SCAN single point with band energies (10 atoms, 135 k-points, bands at 4 k-points): 14 s on 4 vCPUs (AMD EPYC).", "Our DFT code, r²SCAN DFPT Γ-point phonons, permittivity and Born charges with their ground state (10 atoms, 60 k-points, further k-points of its own for the field's response): 54 s on 16 vCPUs (AMD EPYC).", "pydefect, finite-size charge corrections, 19 runs: 2 to 3 s each on 4 vCPUs (AMD EPYC), summing to 55 s.", "Its runs, timed or not, include those on the perfect crystal, and the semilocal search for the defect's structures."]}}